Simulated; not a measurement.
{"title": "Sb(CH₃)₃(g) → Sb(CH₃)₂* + CH₃*, at the two atoms of one dimer (bare Ge and bare Ge) on otherwise H-covered Ge(001)-2×1", "sort": "dissociative adsorption", "process": "epitaxy on Ge from the vapour, or its doping, pretreatment or contamination", "equation": "Sb(CH₃)₃(g) → Sb(CH₃)₂* + CH₃*", "surface": "H-covered Ge(001)-2×1: rows of dimers, eight to a cell. Each dangling bond bears H, except at the reacting site. The site is the two atoms of one dimer (Ge and Ge), which are bare. What it costs to uncover a site isn't counted. In the equation, * marks a group on the surface.", "molecules": ["trimethylantimony"], "series": [{"series": "dissociative adsorption, as the reaction changes (crystal: Ge; face: (001)-2×1; cover of the other sites: H; at the two atoms of one dimer (bare Ge and bare Ge))", "what_changes": "the reaction", "here": "Sb(CH₃)₃(g) → Sb(CH₃)₂* + CH₃*"}, {"series": "dissociative adsorption, as the crystal changes (reaction: Sb(CH₃)₃(g) → Sb(CH₃)₂* + CH₃*; face: (001)-2×1; cover of the other sites: H; site: the two atoms of one dimer)", "what_changes": "the crystal", "here": "Ge, at the two atoms of one dimer (bare Ge and bare Ge)"}, {"series": "dissociative adsorption, as the face changes (reaction: Sb(CH₃)₃(g) → Sb(CH₃)₂* + CH₃*; crystal: Ge; cover of the other sites: H)", "what_changes": "the face", "here": "(001)-2×1, at the two atoms of one dimer (bare Ge and bare Ge)"}], "method": {"slab": "The slab has 7 atomic layers, and was built at the bulk's r²SCAN+rVV10 lattice constants. Its lowest two layers are held, as is the underside's ending of H. The top's reconstruction and cover were chosen, and weren't tested against others. For this record DFT relaxed all but the 64 held atoms of the slab's 158 (Ge₁₁₂H₄₆), in a periodic cell of 16.00 by 16.00 Å at 90° (2.56 nm²) that is 27.5 Å high.", "dft": "Plane-wave PAW DFT in our DFT code, with a cutoff of 510 eV (around which the plane waves fade out), the single k-point (0.25, 0.25), Gaussian smearing of 0.02 eV and a dipole correction. Each gas is one molecule in a box, at the same cutoff. Structures were converged on r²SCAN+rVV10's own forces, to 0.03 eV/Å unless a doubt says otherwise, by our optimiser, in which a learned potential only chooses the next point. Each energy is then a single point with a search for lower electronic states, magnetic ones included. The values in HSE06-D3(BJ), rev-vdW-DF2 and RPBE are such single points on r²SCAN+rVV10's structures, and not those methods' own minima or saddles. RPBE has no dispersion term, so can put a state that dispersion binds, as it does a large adsorbed molecule, far too high.", "search": "Paths were searched with the potential PET-MAD (PET-MAD-S 1.6, learned from r²SCAN without spin), with D3(BJ) added. From 2 choices of reacting atoms it relaxed 112 poses with the bonds half made, tried to climb from 19 of them to saddles, and drove the bonds from 10 other starts, and found 11 paths, repeats included. 3 of the lowest paths were then tried in DFT. The record gives one that runs downhill from the gas if there is one, and otherwise the lowest, preferring those without side reactions. Each saddle has a negative curvature in DFT, and was followed down on both sides. A lower path, or another reaction altogether, may exist. Any barrier between the gas and the path's start wasn't searched for in DFT.", "clusters": "A value “on a cluster” is the slab's in HSE06-D3(BJ), plus the named method's less HSE06-D3(BJ)'s on C3H21Ge9Sb, which is cut from each structure around the reacting atoms, with H on its 12 cut bonds. A gas is its own cluster. Those runs are our DFT code's, all-electron and scalar-relativistic, with the functionals in x2c-TZVPPall with added diffuse functions, and with no counterpoise correction. Whatever the cluster leaves out, such as most of a molecule's binding by dispersion, stays the hybrid's. As a test of the cut, the change from r²SCAN+rVV10 to HSE06-D3(BJ) in the barrier differs by 0.05 eV between cluster and slab, or 3% of that value.", "zero_point_terms": "They are harmonic, from the vibrations of 19 atoms at and around the reacting bonds, with all the others held. Each is for r²SCAN+rVV10's own states, and needn't suit a method whose value is between others.", "warnings": "The optimiser's points go through the program's interface for dynamics, which can warn of a trajectory's energy whenever the search jumps to an unrelated structure. A real change of electronic state at a given structure shows against its single point, and is then listed as a doubt."}, "known_errors": ["This sort of step missed our check against measurements. Against 3 measured activation energies of hydrides' and HCl's sticking on Si(001) and Ge(001), with zero-point terms added and the lowest of our mechanisms for each, r²SCAN+rVV10 was off by 0.33 eV on average (98% of their mean size), and too low in each. On the same structures the error was 0.26 eV (77%) in HSE06-D3(BJ), 0.21 eV (62%) in rev-vdW-DF2, 0.19 eV (57%) in RPBE. An apparent activation energy of sticking is only a rough measure of the saddle's energy from the gas.", "In 94 random steps of this kind, a second search with two to four times the tries found a path more than 0.1 eV lower, or one with no barrier, in 6, where barriers averaged 1.0 eV. Six slower ones hadn't ended, and neither search can find a mechanism that wasn't among its routes.", "On our structures, mostly of non-metals, VASP's single points repeated 133 of r²SCAN+rVV10's barriers to 0.008 eV on average (1% of their mean size), and 159 reaction energies to 0.012 eV (1%). A finer k-mesh moved such values by under 0.01 eV on average (under 1%), and by 0.17 eV at most.", "Energies are electronic ones, extrapolated to no smearing, with no zero-point, thermal or entropy terms and no spin–orbit coupling. They hold for this slab and coverage, and the slab's size wasn't varied for this case."], "doubts": ["Some of these results are doubtful; see the notes after them."], "reacting_bonds": {"site_and_mechanism": "Sb(CH₃)₂ goes to a surface Ge atom and CH₃ to the other", "bonds_to_form": ["Sb159–Ge12", "C160–Ge11"], "bonds_to_break": ["Sb159–C160"]}, "outcome": "One saddle was found on the path.", "values": [{"quantity": "barrier", "definition": "The energy of the saddle less that of the path's start.", "eV": {"r²SCAN+rVV10": 1.6, "HSE06-D3(BJ)": 1.72, "rev-vdW-DF2": 1.46, "RPBE": 1.48, "ωB97M-V on a cluster": 1.74}, "agreement": "The slab's 3 methods with dispersion span 0.26 eV, or 16% of r²SCAN+rVV10's value.", "zero_point_term_to_add_eV": {"r²SCAN+rVV10": -0.05}}, {"quantity": "saddle's energy from the gas", "definition": "The energy of the saddle less that of the reactants apart. It's negative where the saddle lies below the gas's level.", "eV": {"r²SCAN+rVV10": 0.17, "HSE06-D3(BJ)": 0.02, "rev-vdW-DF2": 0.25, "RPBE": 1.06, "ωB97M-V on a cluster": 0.16}, "agreement": "The slab's 3 methods with dispersion agree on the sign, and span 0.23 eV, or 135% of r²SCAN+rVV10's value. RPBE, without dispersion, has the same sign as r²SCAN+rVV10.", "zero_point_term_to_add_eV": {"r²SCAN+rVV10": 0.01}}, {"quantity": "reverse barrier, with further reactions", "definition": "The energy of the saddle less that of the path's end. It isn't that of the equation as written, since other bonds have changed too (in the path's end, Ge11–Sb159 formed, and Ge11–Ge12 parted).", "eV": {"r²SCAN+rVV10": 2.13, "HSE06-D3(BJ)": 2.31, "rev-vdW-DF2": 1.87, "RPBE": 1.71, "ωB97M-V on a cluster": 2.32}, "agreement": "The slab's 3 methods with dispersion span 0.44 eV, or 21% of r²SCAN+rVV10's value.", "zero_point_term_to_add_eV": {"r²SCAN+rVV10": -0.05}}, {"quantity": "adsorption energy", "definition": "The energy of the path's start less that of the reactants apart. It's negative where the gas binds, before it reacts. Only places near the reacting sites were searched.", "eV": {"r²SCAN+rVV10": -1.43, "HSE06-D3(BJ)": -1.7, "rev-vdW-DF2": -1.21, "RPBE": -0.42, "ωB97M-V on a cluster": -1.58}, "agreement": "The slab's 3 methods with dispersion agree on the sign, and span 0.49 eV, or 34% of r²SCAN+rVV10's value. RPBE, without dispersion, has the same sign as r²SCAN+rVV10.", "zero_point_term_to_add_eV": {"r²SCAN+rVV10": 0.05}}, {"quantity": "reaction energy, with further reactions", "definition": "The energy of the path's end less that of the reactants apart. It's negative where the step releases energy. The product is the minimum in which this path ends, and may not be the lowest. It isn't that of the equation as written, since other bonds have changed too (in the path's end, Ge11–Sb159 formed, and Ge11–Ge12 parted).", "eV": {"r²SCAN+rVV10": -1.96, "HSE06-D3(BJ)": -2.29, "rev-vdW-DF2": -1.62, "RPBE": -0.65, "ωB97M-V on a cluster": -2.16}, "agreement": "The slab's 3 methods with dispersion agree on the sign, and span 0.67 eV, or 34% of r²SCAN+rVV10's value. RPBE, without dispersion, has the same sign as r²SCAN+rVV10.", "zero_point_term_to_add_eV": {"r²SCAN+rVV10": 0.06}}, {"quantity": "reaction energy to the lowest product found", "definition": "The same equation's energy, to the lowest product of a separate search over sites and conformers, which a learned potential proposed and DFT relaxed. No path to that product was calculated. This case's series take this value. Its route or site, before it relaxed: Sb(CH₃)₂ goes to a surface Ge atom and CH₃ to the other. In it Ge11 is bonded to C160, Ge23, Ge27 and Ge12; Ge12 is bonded to Ge28, Ge24, Ge11 and Sb159; Sb159 is bonded to C168, C164 and Ge12; C160 is bonded to H161, H162, H163 and Ge11.", "eV": {"r²SCAN+rVV10": -2.38, "HSE06-D3(BJ)": -2.6, "rev-vdW-DF2": -1.98, "RPBE": -1.09}, "agreement": "The slab's 3 methods with dispersion agree on the sign, and span 0.62 eV, or 26% of r²SCAN+rVV10's value. RPBE, without dispersion, has the same sign as r²SCAN+rVV10."}], "rate_constants": {"about": "log₁₀ of rates in s⁻¹ over one saddle at one site, by harmonic transition-state theory. Each takes its method's energies, and r²SCAN+rVV10's quantum vibrations of the atoms that the zero-point terms cover, with those under 50 cm⁻¹ raised to that. The spread is that of the methods with dispersion. It isn't the whole error, since tunnelling, other paths, anharmonic motion and the other atoms' entropy are left out. None is given where a barrier is too low for the theory, or from a molecule that the method binds by under 3kT. They haven't been checked against measurements, and aren't rates of growth or etching.", "tables": [{"of": "From the gas over the saddle. It's for a free site and an ideal gas at 1 Torr, and holds while adsorbed molecules mostly desorb again. None is given where they would mostly fill the site.", "rates": [{"celsius": 300, "log10_per_second": {"r²SCAN+rVV10": -1.5, "HSE06-D3(BJ)": null, "rev-vdW-DF2": -2.2, "RPBE": -9.3, "ωB97M-V on a cluster": null}}, {"celsius": 400, "log10_per_second": {"r²SCAN+rVV10": -1.2, "HSE06-D3(BJ)": null, "rev-vdW-DF2": -1.7, "RPBE": -7.8, "ωB97M-V on a cluster": -1.1}}, {"celsius": 500, "log10_per_second": {"r²SCAN+rVV10": -0.9, "HSE06-D3(BJ)": 0.1, "rev-vdW-DF2": -1.4, "RPBE": -6.7, "ωB97M-V on a cluster": -0.8}, "spread_in_decades": 1.5}]}, {"of": "From the path's start over the saddle. The molecule can desorb instead, so this doesn't rank gases by how readily they react.", "rates": [{"celsius": 300, "log10_per_second": {"r²SCAN+rVV10": -1.3, "HSE06-D3(BJ)": -2.3, "rev-vdW-DF2": -0.1, "RPBE": -0.2, "ωB97M-V on a cluster": -2.5}, "spread_in_decades": 2.4}, {"celsius": 400, "log10_per_second": {"r²SCAN+rVV10": 0.8, "HSE06-D3(BJ)": -0.1, "rev-vdW-DF2": 1.8, "RPBE": 1.7, "ωB97M-V on a cluster": -0.3}, "spread_in_decades": 2.1}, {"celsius": 500, "log10_per_second": {"r²SCAN+rVV10": 2.3, "HSE06-D3(BJ)": 1.5, "rev-vdW-DF2": 3.2, "RPBE": 3.1, "ωB97M-V on a cluster": 1.4}, "spread_in_decades": 1.8}]}]}, "states": {"about": "All of these are r²SCAN+rVV10's, unless a key names another method. An atom's number is its place in the cell, and a bonded neighbour is any atom within about 1.3 times the sum of the covalent radii, which at a saddle can be a mere contact. Energies count from the surface before the step, with any arriving gas far away. An imaginary wavenumber is from DFT's curvature along a direction that the optimiser's model gave, so its size is a lower limit. Bader's charges are left out where their basins were doubtful, and on a slab with covalent bonds between like atoms, where their signs can mislead. Löwdin's are on another scale, and are too positive by the electrons that their orbitals miss, as their mean shows. A slab's gap and edges are those of the whole thin slab at its k-points, surface states and underside included, so they aren't the material's own. Those points omit Γ, so they can overstate even the slab's gap, and serve only to compare states. Where a molecule has no bound empty level, its LUMO is a state of its box. The dipole is the whole cell's, and is positive where its positive end is on top.", "in_order": [{"state": "the surface before the step", "is": "a minimum", "bonded_neighbours_Å": {"Ge11": "Ge23 2.43, Ge27 2.44, Ge12 2.50", "Ge12": "Ge11 2.50, Ge28 2.52, Ge24 2.52"}, "loewdin_charges_e": {"Ge11": 0.21, "Ge12": -0.1, "mean of all atoms": 0.03}, "gap_eV": {"r²SCAN+rVV10": 1.12, "HSE06-D3(BJ)": 1.5}, "band_edges_from_the_vacuum_eV": {"r²SCAN+rVV10": {"highest_filled": -5.08, "lowest_empty": -3.97}, "HSE06-D3(BJ)": {"highest_filled": -5.24, "lowest_empty": -3.74}}, "dipole_e_Å": 0.15}, {"state": "the arriving gas", "is": "a molecule of SbC₃H₉", "lengths_Å": {"Sb159–C160": 2.16}, "bonded_neighbours_Å": {"Sb159": "C168 2.16, C164 2.16, C160 2.16", "C160": "H163 1.09, H161 1.09, H162 1.09, Sb159 2.16"}, "loewdin_charges_e": {"Sb159": 0.75, "C160": -0.71, "mean of all atoms": 0.03}, "homo_lumo_gap_eV": {"r²SCAN+rVV10": 5.38, "HSE06-D3(BJ)": 5.57}}, {"state": "the path's start", "is": "a minimum", "energy_eV": -1.43, "lengths_Å": {"Sb159–Ge12": 4.27, "C160–Ge11": 4.07, "Sb159–C160": 2.13}, "bonded_neighbours_Å": {"Ge11": "Ge27 2.46, Ge23 2.47, Ge12 2.59, Sb159 2.66", "Ge12": "Ge28 2.53, Ge24 2.53, Ge11 2.59", "Sb159": "C168 2.13, C160 2.13, C164 2.13, Ge11 2.66", "C160": "H161 1.09, H163 1.09, H162 1.09, Sb159 2.13"}, "loewdin_charges_e": {"Ge11": -0.04, "Ge12": -0.15, "Sb159": 1.15, "C160": -0.69, "mean of all atoms": 0.03}, "gap_eV": {"r²SCAN+rVV10": 1.69, "HSE06-D3(BJ)": 2.07}, "dipole_e_Å": 0.93, "other_bonds_since_the_reactants": "Ge11–Sb159 formed"}, {"state": "the saddle", "is": "a saddle", "energy_eV": 0.17, "lengths_Å": {"Sb159–Ge12": 3.28, "C160–Ge11": 2.22, "Sb159–C160": 2.64}, "angles_deg": {"C160–Sb159–Ge12": 89, "Sb159–C160–Ge11": 72}, "imaginary_wavenumber_per_cm": 168, "bonded_neighbours_Å": {"Ge11": "C160 2.22, Ge27 2.47, Ge23 2.48, Ge12 2.64, Sb159 2.88", "Ge12": "Ge24 2.51, Ge28 2.52, Ge11 2.64, Sb159 3.28", "Sb159": "C168 2.15, C164 2.18, C160 2.64, Ge11 2.88, Ge12 3.28", "C160": "H161 1.09, H162 1.09, H163 1.09, Ge11 2.22, Sb159 2.64"}, "loewdin_charges_e": {"Ge11": 0.15, "Ge12": -0.18, "Sb159": 0.94, "C160": -0.65, "mean of all atoms": 0.03}, "gap_eV": {"r²SCAN+rVV10": 1.13, "HSE06-D3(BJ)": 1.52}, "dipole_e_Å": 0.87}, {"state": "the path's end", "is": "a minimum", "energy_eV": -1.96, "lengths_Å": {"Sb159–Ge12": 2.66, "C160–Ge11": 1.97, "Sb159–C160": 3.62}, "bonded_neighbours_Å": {"Ge11": "C160 1.97, Ge23 2.44, Ge27 2.45, Sb159 2.63", "Ge12": "Ge28 2.52, Ge24 2.52, Sb159 2.66", "Sb159": "C164 2.15, C168 2.15, Ge11 2.63, Ge12 2.66", "C160": "H163 1.09, H162 1.09, H161 1.09, Ge11 1.97"}, "loewdin_charges_e": {"Ge11": 0.23, "Ge12": -0.17, "Sb159": 0.87, "C160": -0.67, "mean of all atoms": 0.03}, "gap_eV": {"r²SCAN+rVV10": 1.71, "HSE06-D3(BJ)": 2.09}, "dipole_e_Å": 0.7, "other_bonds_since_the_reactants": "Ge11–Sb159 formed, and Ge11–Ge12 parted"}]}, "structures": {"about": "Positions in Å of the reacting groups and the atoms that hold them, with the vacuum along +z. The slab is periodic in its plane, so two bonded atoms may be printed a cell apart. The minima and saddles are r²SCAN+rVV10's.", "the path's start": "Ge11 8.94 8.00 15.19; Ge12 11.46 8.00 15.79; Ge23 8.12 5.98 14.04; Ge24 11.87 6.13 14.14; Ge27 8.12 10.02 14.04; Ge28 11.87 9.87 14.14; Sb159 7.51 7.97 17.42; C160 6.19 6.32 17.67; H161 6.77 5.43 17.91; H162 5.49 6.55 18.48; H163 5.64 6.16 16.75; C164 6.23 9.65 17.75; H165 6.84 10.51 18.03; H166 5.70 9.87 16.82; H167 5.52 9.41 18.54; C168 8.63 7.91 19.24; H169 9.22 6.99 19.25; H170 9.31 8.76 19.27; H171 7.95 7.93 20.08", "the saddle": "Ge11 8.86 7.99 15.28; Ge12 11.46 7.96 15.75; Ge23 8.15 5.97 14.01; Ge24 11.89 6.10 14.12; Ge27 8.10 10.01 14.08; Ge28 11.85 9.87 14.16; Sb159 9.28 9.28 17.82; C160 7.46 7.58 16.95; H161 7.72 6.54 17.16; H162 7.15 8.05 17.88; H163 6.59 7.65 16.29; C164 7.65 10.10 19.01; H165 8.06 10.96 19.56; H166 6.86 10.47 18.35; H167 7.25 9.37 19.71; C168 9.71 7.68 19.18; H169 10.29 6.91 18.66; H170 10.33 8.09 19.98; H171 8.80 7.27 19.60", "the path's end": "Ge11 8.07 7.99 15.46; Ge12 12.64 8.00 15.64; Ge23 8.08 5.98 14.07; Ge24 11.96 6.10 14.14; Ge27 8.07 10.01 14.08; Ge28 11.95 9.90 14.14; Sb159 10.28 8.01 16.87; C160 6.66 7.93 16.83; H161 6.92 7.20 17.59; H162 6.53 8.91 17.30; H163 5.72 7.64 16.37; C164 10.04 9.60 18.29; H165 10.84 9.51 19.02; H166 10.10 10.57 17.79; H167 9.07 9.49 18.77; C168 10.07 6.41 18.29; H169 10.11 5.44 17.79; H170 10.89 6.49 19.00; H171 9.11 6.52 18.80"}, "notes_on_the_results": {"doubts": ["At the path's end both halves lie nearest to Ge11, for the atoms' sizes. So one hasn't wholly moved to its own site, and the way on to there wasn't calculated.", "By the path's end, Ge11–Sb159 formed, and Ge11–Ge12 parted too. The equation doesn't show that, and the energies include it."]}, "run_times": ["relaxations with the learned potential PET-MAD and D3(BJ) (158 atoms): 27 s on 8 vCPUs (Intel Xeon).", "search for the step's paths with the learned potential PET-MAD and D3(BJ) (171 atoms): 6,165 s on 16 vCPUs (AMD EPYC).", "r²SCAN+rVV10 relaxation in our DFT code, with the learned potential PET-MAD choosing the steps, 6 runs (158 to 171 atoms): 108 to 481 s each on 16 vCPUs (AMD EPYC, Intel Xeon).", "r²SCAN+rVV10 single point in our DFT code, with a search for lower electronic states, 9 runs (158 to 171 atoms): 293 to 817 s each on 16 vCPUs (AMD EPYC, AMD EPYC 9755, Intel Xeon, Intel Xeon 6975P-C).", "r²SCAN+rVV10 relaxation of a molecule in our DFT code, with the learned potential PET-MAD choosing the steps (13 atoms): 42 s on 8 vCPUs (AMD EPYC).", "r²SCAN+rVV10 single point of a molecule in our DFT code, with a search for lower electronic states (13 atoms): 45 s on 8 vCPUs (AMD EPYC).", "r²SCAN+rVV10 search for saddles and their ends in our DFT code, with the learned potential PET-MAD choosing the steps (171 atoms): 9,191 s on 16 vCPUs (Intel Xeon).", "rev-vdW-DF2 single point of a molecule in our DFT code, with a search for lower electronic states (13 atoms): 38 s on 8 vCPUs (Intel Xeon).", "RPBE single point of a molecule in our DFT code, with a search for lower electronic states (13 atoms): 15 s on 8 vCPUs (Intel Xeon).", "HSE06-D3(BJ) single point of a molecule in our DFT code, with a search for lower electronic states (13 atoms): 32 s on 8 vCPUs (Intel Xeon).", "rev-vdW-DF2 single point in our DFT code, with a search for lower electronic states, 2 runs (158 to 171 atoms): 143 to 291 s each on 16 vCPUs (AMD EPYC, Intel Xeon).", "RPBE single point in our DFT code, with a search for lower electronic states, 2 runs (158 to 171 atoms): 138 to 202 s each on 16 vCPUs (AMD EPYC).", "HSE06-D3(BJ) single point in our DFT code, with a search for lower electronic states (158 atoms): 40 s on one H200.", "rev-vdW-DF2 single points on 3 structures in our DFT code, with a search for lower electronic states (171 atoms): 686 s on 16 vCPUs (AMD EPYC).", "RPBE single points on 3 structures in our DFT code, with a search for lower electronic states (171 atoms): 715 s on 16 vCPUs (Intel Xeon 6975P-C).", "HSE06-D3(BJ) single points on 3 structures in our DFT code, with a search for lower electronic states (171 atoms): 127 s on one H100.", "r²SCAN+rVV10 force constants by finite differences in our DFT code, 4 runs (158 to 171 atoms): 803 to 12,367 s each on 16 vCPUs (AMD EPYC, Intel Xeon).", "r²SCAN+rVV10 force constants by finite differences in our DFT code (13 atoms): 447 s on 8 vCPUs (AMD EPYC 9755).", "search for the lowest product with the learned potential PET-MAD and D3(BJ) (171 atoms): 520 s on 16 vCPUs (AMD EPYC).", "HSE06-D3(BJ) single point in our DFT code, with a search for lower electronic states (171 atoms): 47 s on one H100.", "ωB97M-V single point in our DFT code, with a search for lower electronic states (171 atoms): 131 s on one H100.", "single points of a molecule or a capped cluster in HSE06-D3(BJ), ωB97M-V, r²SCAN+rVV10, in a triple-zeta basis, in our DFT code, 2 runs (13 to 21 atoms): 12 to 26 s each on 8 vCPUs (AMD EPYC).", "single points of a molecule or a capped cluster in HSE06-D3(BJ), ωB97M-V, r²SCAN+rVV10, in a triple-zeta basis, in our DFT code, 3 runs (34 atoms): 53 to 88 s each on 16 vCPUs (Intel Xeon, Intel Xeon 6975P-C)."]}